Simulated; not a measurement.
{"formula": "RbLaMnWO6", "space_group": "P2_1", "property": "electric field gradients and quadrupole couplings", "method": {"name": "r²SCAN+U (U = 1.7 eV on Mn and 3 eV on W)", "program": "dft", "known_error": "In our tests on 74 crystals, none a known magnet or with a U, 83 quadrupole couplings lay typically 10% from the measured ones, but small ones can be far off, and in four salts with nearly degenerate d orbitals Fe's Mössbauer splittings were mostly 1.6 to 3 times too large."}, "notes": ["The gradients are for atoms at rest. Vzz is the tensor's principal value of largest size. A coupling is the size of eQVzz/h, for the isotope's tabulated quadrupole moment Q (Stone, IAEA, INDC(NDS)-0833, 2021). A site's number counts its element's sites in the structure's order.", "Spin–orbit coupling is left out, which can move the gradients at and beside W. In our tests it moved some heavy elements' by next to nothing, and Bi's in Bi₂Se₃ by over half.", "We haven't compared a gradient at W with measurement, so the known error doesn't cover it.", "The gradients are those of the magnetic state, whose order, uneven filling of the orbitals or slight distortion can give a site a gradient or an asymmetry that the structure's symmetry forbids. Where it makes a site's atoms differ, the largest is given. An NQR line leaves out the hyperfine field of that order, which would split it.", "The remaining notes are on the crystal's structure and ground state.", "In our tests on oxides of divalent Mn or Ni, the gap in r²SCAN with a U was mostly too narrow, by up to 1.8 eV.", "r²SCAN+U can choose the wrong magnetic order, or give one to a crystal that really has none."], "caution": "Some of these results are doubtful; see the notes after them.", "structure": {"cell": {"a": 5.712, "b": 5.689, "c": 8.211, "beta": 90.41}, "sites": [["Rb", "2a", 0.2427, 0, -0.0004], ["La", "2a", 0.2416, 0.0173, 0.4988], ["Mn", "2a", 0.2564, 0.5055, 0.7546], ["W", "2a", 0.2445, 0.5031, 0.2526], ["O", "2a", -0.0054, 0.2308, 0.7428], ["O", "2a", 0.0268, 0.2515, 0.2555], ["O", "2a", 0.1869, 0.4928, 0.497], ["O", "2a", 0.2784, 0.5024, 0.03], ["O", "2a", 0.4762, 0.7448, 0.3039], ["O", "2a", 0.5064, 0.7761, 0.6959]], "relaxed_in": "r²SCAN+U (U = 1.7 eV on Mn and 3 eV on W)", "starting_structure": "a calculated one from the Materials Project"}, "values": {"sites": {"Rb": {"Vzz_1e21_V_per_m2": 1.89, "asymmetry": 0.78, "isotope": "87Rb", "quadrupole_coupling_size_MHz": 6.11, "highest_NQR_line_MHz": 3.35}, "La": {"Vzz_1e21_V_per_m2": -9.64, "asymmetry": 0.35, "isotope": "139La", "quadrupole_coupling_size_MHz": 48.0, "highest_NQR_line_MHz": 10.2}, "Mn": {"Vzz_1e21_V_per_m2": -0.64, "asymmetry": 0.89, "Vzz_axis": "at 48° to its shortest bond (to O)", "isotope": "55Mn", "quadrupole_coupling_size_MHz": 5.08, "highest_NQR_line_MHz": 1.37}, "W": {"Vzz_1e21_V_per_m2": -2.19, "asymmetry": 0.49}, "O1": {"Vzz_1e21_V_per_m2": -2.35, "asymmetry": 0.96, "isotope": "17O", "quadrupole_coupling_size_MHz": 1.46, "highest_NQR_line_MHz": 0.388}, "O2": {"Vzz_1e21_V_per_m2": 2.76, "asymmetry": 0.91, "isotope": "17O", "quadrupole_coupling_size_MHz": 1.71, "highest_NQR_line_MHz": 0.459}, "O3": {"Vzz_1e21_V_per_m2": 2.18, "asymmetry": 0.42, "isotope": "17O", "quadrupole_coupling_size_MHz": 1.35, "highest_NQR_line_MHz": 0.392}, "O4": {"Vzz_1e21_V_per_m2": 1.32, "asymmetry": 0.0, "isotope": "17O", "quadrupole_coupling_size_MHz": 0.82, "highest_NQR_line_MHz": 0.246}, "O5": {"Vzz_1e21_V_per_m2": 2.61, "asymmetry": 0.12, "isotope": "17O", "quadrupole_coupling_size_MHz": 1.62, "highest_NQR_line_MHz": 0.483}, "O6": {"Vzz_1e21_V_per_m2": 2.77, "asymmetry": 0.19, "isotope": "17O", "quadrupole_coupling_size_MHz": 1.71, "highest_NQR_line_MHz": 0.51}}}, "ground_state": {"method": "r²SCAN+U", "program": "dft", "energy_above_hull_meV_per_atom": 0, "magnetic_order": "antiferromagnetic"}, "notes_on_the_results": {"notes": ["By Löwdin's projections, Mn's d orbitals hold 5.22 electrons, and dxy + dx²−y² − (dxz + dyz)/2 − dz² is 0.00, with z along the axis of Vzz. These counts move charge from anions to cations, so they compare only between sites with like neighbours, and to about 0.03 electron. A positive imbalance makes Vzz more positive, but uneven p orbitals, which aren't counted, often outweigh it.", "Where the asymmetry is near 1, Vzz's sign and axis say little.", "The remaining notes are on the crystal's structure and ground state.", "In rougher runs, whose k-points may differ, another magnetic order lies only 1.5 meV per Mn above the one that is given, and has a gap in r²SCAN+U that is about 0.3 eV narrower."]}, "run_times": {"this_property": ["r²SCAN+U single point with electric field gradients (40 atoms, 80 k-points, spin-polarised): 87 s on 16 vCPUs (AMD EPYC).", "r²SCAN+U single point (40 atoms, 80 k-points, spin-polarised): 1.8 min on 16 vCPUs (AMD EPYC).", "Together these used 52 vCPU-minutes."]}}